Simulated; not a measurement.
{"material": "amorphous Hf₀.₉Si₀.₁O₂ on InP", "family": "amorphous insulators on silicon, germanium and other cubic channels", "design": {"channel": "InP", "host": "Hf", "guest": "Si", "share": 0.1, "nitrogen": 0}, "what": "one periodic stack of amorphous Hf₀.₉Si₀.₁O₂ and InP(001), with two interfaces", "formula": "Hf42In48O106P40Si5", "method": "A stack is periodic, with two abrupt interfaces on InP(001), and has no native oxide, interlayer, hydrogen or fixed charge. Both of the channel's faces end in In. The insulator has just enough extra anions to take the electrons of the faces' cut bonds. The insulator was melted and quenched between the faces by the learned potential PET-MAD, with every mass set to 25 u, under restraints that keep the channel whole, its back bonds free of anions, the anions apart and the film unpolarised. Then r²SCAN relaxed it for up to about eight steps at one k-point, with the channel's inner planes held, and lined up the two sides by the potentials at their atoms. The insulator's edges are medians over 6 cells of the glass alone, which PET-MAD quenched and r²SCAN relaxed. They are from PBE0 with 1/ε∞ of exact exchange, in one snapshot of PET-MAD's zero-point and 300 K vibrations. The channel's edges are HSE06's at r²SCAN's lattice, with the valence edge raised as spin–orbit coupling raises r²SCAN's. The code is our DFT code, but for the channel's lattice and spin–orbit shift and the glass's ε∞, which are VASP's.", "check_against_measurements": {"summary": "This method failed its check, against internal photoemission from one group on 12 channels and photoemission from seven groups on silicon. Between channels, a change in the insulator's conduction edge over the channel's valence edge was 0.68 eV off (root mean square), where 0.5 was allowed and predicting no change gives 0.70. A change of insulator was 0.69 eV off for electrons, against 0.64, and 0.87 for holes, against 0.92. Without silica, both were about twice as far off as predicting no change. Against internal photoemission, the conduction edges of insulators other than silica lay 0.5 eV too low on silicon, on average, and 0.5 eV too high on germanium. Barriers for holes were 0.7 eV too high on average, and Al₂O₃'s and HfO₂'s on silicon 0.9 to 2.3 eV too high. Nine of the alloy channels weren't compared, SiGe among them. The channel's gap, which the barrier for electrons subtracts, is unchecked, as are the density, the permittivity and the bonds.", "properties": {}}, "caveats": ["The potential feels no long-range field, and it sets where the ions near the interface end up, and so the interface's dipole. Melting eight pairs again in r²SCAN moved their mean barriers by up to 0.7 eV, and the standard errors leave that out.", "A stack has a gap if r²SCAN gives it over 0.3 eV at its one k-point. The others are averaged in, and the mean is unsound if they are the majority.", "By our own rule, a cell is partly crystallised if its cations' strongest Bragg peak is over half a perfect crystal's. Glassy ones have 0.15 to 0.4 of it, and some lie between.", "The hybrid's gaps of these glasses can miss those of real films by about 2 eV either way. Silica's is 9.9 eV against a measured 8.9 (Afanas'ev and Stesmans, 2000)."], "this_stack": {"electron_barrier_ev": 3.022, "hole_barrier_ev": 2.128, "r2scan_gap_at_one_k_point_ev": 1.763}, "mean_of_all_stacks": {"electron_barrier_ev": 2.869, "hole_barrier_ev": 2.281, "percent_with_a_gap": 100.0}, "partly_crystallised": false, "strongest_bragg_peak_of_the_cations": 0.212, "mean_atom_of_the_channel_faces": {"bonds_to_insulator_anions": 2.5, "bonds_to_insulator_cations": 0.25, "bonds_along_the_face": 0.0, "share_with_under_four_bonds": 0.0}, "largest_force_left_ev_angstrom": 0.108, "quench_ps": 13.8, "structure_from_learned_potential": {"lattice_angstrom": [[11.81, 0.0, 0.0], [0.0, 11.81, 0.0], [0.0, 0.0, 32.078]], "sites_fractional": [["In", 0.0213, 0.0313, 0.4542], ["In", 0.267, 0.254, 0.4708], ["In", 0.0075, 0.5005, 0.4533], ["In", 0.2318, 0.7143, 0.4593], ["In", 0.4859, 0.0253, 0.457], ["In", 0.7486, 0.2105, 0.4704], ["In", 0.5069, 0.4844, 0.455], ["In", 0.7925, 0.7797, 0.4717], ["P", 0.1365, 0.3709, 0.4137], ["P", 0.3634, 0.1374, 0.411], ["P", 0.1334, 0.8753, 0.4147], ["P", 0.3838, 0.6243, 0.4137], ["P", 0.6415, 0.3583, 0.4172], ["P", 0.8732, 0.1283, 0.4094], ["P", 0.6303, 0.8784, 0.4204], ["P", 0.8695, 0.6318, 0.4148], ["In", 0.0042, 0.2561, 0.3674], ["In", 0.2501, 0.9989, 0.3668], ["In", 0.0012, 0.7535, 0.3686], ["In", 0.2518, 0.5007, 0.3675], ["In", 0.5043, 0.2529, 0.368], ["In", 0.7471, 0.9959, 0.3682], ["In", 0.5087, 0.7578, 0.3699], ["In", 0.7497, 0.4995, 0.369], ["P", 0.125, 0.125, 0.3221], ["P", 0.375, 0.375, 0.3221], ["P", 0.125, 0.625, 0.3221], ["P", 0.375, 0.875, 0.3221], ["P", 0.625, 0.125, 0.3221], ["P", 0.875, 0.375, 0.3221], ["P", 0.625, 0.625, 0.3221], ["P", 0.875, 0.875, 0.3221], ["In", 0.0, 0.0, 0.2761], ["In", 0.25, 0.25, 0.2761], ["In", 0.0, 0.5, 0.2761], ["In", 0.25, 0.75, 0.2761], ["In", 0.5, 0.0, 0.2761], ["In", 0.75, 0.25, 0.2761], ["In", 0.5, 0.5, 0.2761], ["In", 0.75, 0.75, 0.2761], ["P", 0.125, 0.375, 0.2301], ["P", 0.375, 0.125, 0.2301], ["P", 0.125, 0.875, 0.2301], ["P", 0.375, 0.625, 0.2301], ["P", 0.625, 0.375, 0.2301], ["P", 0.875, 0.125, 0.2301], ["P", 0.625, 0.875, 0.2301], ["P", 0.875, 0.625, 0.2301], ["In", 0.0, 0.25, 0.1841], ["In", 0.25, 0.0, 0.1841], ["In", 0.0, 0.75, 0.1841], ["In", 0.25, 0.5, 0.1841], ["In", 0.5, 0.25, 0.1841], ["In", 0.75, 0.0, 0.1841], ["In", 0.5, 0.75, 0.1841], ["In", 0.75, 0.5, 0.1841], ["P", 0.125, 0.125, 0.1381], ["P", 0.375, 0.375, 0.1381], ["P", 0.125, 0.625, 0.1381], ["P", 0.375, 0.875, 0.1381], ["P", 0.625, 0.125, 0.1381], ["P", 0.875, 0.375, 0.1381], ["P", 0.625, 0.625, 0.1381], ["P", 0.875, 0.875, 0.1381], ["In", 0.9969, 0.0029, 0.0917], ["In", 0.2563, 0.2472, 0.0907], ["In", 0.9954, 0.5033, 0.0912], ["In", 0.2492, 0.7536, 0.0948], ["In", 0.4988, 0.0023, 0.0917], ["In", 0.749, 0.2501, 0.0893], ["In", 0.5083, 0.4907, 0.0921], ["In", 0.753, 0.7493, 0.0912], ["P", 0.1282, 0.376, 0.0457], ["P", 0.3846, 0.1278, 0.0415], ["P", 0.1417, 0.8909, 0.0494], ["P", 0.3762, 0.6235, 0.0528], ["P", 0.6285, 0.376, 0.0396], ["P", 0.8618, 0.1104, 0.0414], ["P", 0.631, 0.8851, 0.0466], ["P", 0.8668, 0.6198, 0.0429], ["In", 1.0, 0.2382, 0.0068], ["In", 0.2535, 0.0123, 0.9929], ["In", 0.017, 0.7508, 0.0146], ["In", 0.243, 0.5196, 0.0045], ["In", 0.5313, 0.2255, 0.9923], ["In", 0.7306, 0.9941, 0.9849], ["In", 0.5089, 0.7399, 0.0111], ["In", 0.7221, 0.5103, 0.9836], ["O", 0.6234, 0.5511, 0.793], ["O", 0.8028, 0.5081, 0.853], ["O", 0.4607, 0.9112, 0.5088], ["Hf", 0.1226, 0.2515, 0.8124], ["Hf", 0.3835, 0.955, 0.7184], ["O", 0.6224, 0.0921, 0.4928], ["Hf", 0.0665, 0.9483, 0.9158], ["Hf", 0.8852, 0.9988, 0.5437], ["O", 0.2435, 0.8615, 0.7088], ["Hf", 0.0342, 0.7523, 0.5269], ["O", 0.8947, 0.1326, 0.5016], ["Hf", 0.3045, 0.4648, 0.5368], ["O", 0.9891, 0.1222, 0.57], ["O", 0.7944, 0.4636, 0.6889], ["Hf", 0.4327, 0.285, 0.719], ["Si", 0.5625, 0.5883, 0.5509], ["O", 0.9518, 0.8891, 0.4941], ["O", 0.3815, 0.3482, 0.6543], ["Hf", 0.364, 0.7933, 0.5398], ["O", 0.5518, 0.6192, 0.8898], ["O", 0.9228, 0.0376, 0.6502], ["O", 0.103, 0.6211, 0.8214], ["O", 0.9412, 0.8773, 0.879], ["Hf", 0.6398, 0.2399, 0.8974], ["O", 0.1163, 0.8664, 0.7911], ["O", 0.7455, 0.882, 0.5246], ["O", 0.7199, 0.0918, 0.8768], ["O", 0.7867, 0.7185, 0.6275], ["Hf", 0.026, 0.2619, 0.5263], ["Hf", 0.6565, 0.5109, 0.7299], ["Hf", 0.0376, 0.7679, 0.8358], ["O", 0.6561, 0.1352, 0.9582], ["O", 0.0472, 0.0766, 0.8196], ["O", 0.4832, 0.8214, 0.9537], ["Hf", 0.5109, 0.4196, 0.8054], ["Hf", 0.1937, 0.6941, 0.9266], ["O", 0.3799, 0.3987, 0.4859], ["O", 0.7407, 0.0717, 0.5658], ["O", 0.0332, 0.2497, 0.8649], ["O", 0.1291, 0.4311, 0.6587], ["O", 0.8291, 0.0229, 0.8124], ["O", 0.3876, 0.1618, 0.51], ["Si", 0.4031, 0.9793, 0.61], ["O", 0.2504, 0.2847, 0.9154], ["Hf", 0.7983, 0.5007, 0.531], ["Hf", 0.0441, 0.4964, 0.6088], ["O", 0.3939, 0.9948, 0.6589], ["O", 0.3297, 0.5719, 0.9518], ["O", 0.498, 0.1781, 0.8602], ["O", 0.6825, 0.8099, 0.7986], ["O", 0.6006, 0.5419, 0.6625], ["O", 0.9857, 0.84, 0.6728], ["O", 0.5914, 0.3012, 0.6781], ["O", 0.1659, 0.4084, 0.8216], ["Si", 0.906, 0.9503, 0.6872], ["O", 0.7111, 0.3507, 0.7517], ["O", 0.2098, 0.4816, 0.5896], ["O", 0.9337, 0.4047, 0.5033], ["O", 0.3411, 0.7325, 0.8911], ["Hf", 0.389, 0.8939, 0.9076], ["Hf", 0.7683, 0.2776, 0.6934], ["O", 0.3293, 0.3051, 0.5706], ["Hf", 0.3593, 0.1656, 0.8977], ["Hf", 0.7637, 0.5519, 0.6323], ["Hf", 0.9748, 0.188, 0.6297], ["O", 0.0378, 0.4372, 0.7404], ["O", 0.5314, 0.2203, 0.5753], ["O", 0.1405, 0.2074, 0.6515], ["Hf", 0.944, 0.7503, 0.6229], ["O", 0.8962, 0.733, 0.8067], ["Hf", 0.8753, 0.4322, 0.9079], ["O", 0.0419, 0.6997, 0.8996], ["O", 0.8693, 0.6528, 0.5148], ["O", 0.8919, 0.2473, 0.8023], ["O", 0.8494, 0.5855, 0.939], ["O", 0.1172, 0.1204, 0.9754], ["Hf", 0.7585, 0.6516, 0.8201], ["Hf", 0.8887, 0.1358, 0.8599], ["O", 0.3658, 0.0015, 0.8582], ["O", 0.0859, 0.6379, 0.4829], ["O", 0.8138, 0.288, 0.875], ["O", 0.6856, 0.5855, 0.5737], ["O", 0.4866, 0.2638, 0.931], ["O", 0.1312, 0.6453, 0.9821], ["Hf", 0.9206, 0.1038, 0.7673], ["O", 0.444, 0.1162, 0.7322], ["Hf", 0.6978, 0.2394, 0.5788], ["Hf", 0.6758, 0.9517, 0.8392], ["O", 0.5323, 0.9671, 0.5926], ["O", 0.1954, 0.813, 0.5176], ["Hf", 0.0994, 0.2187, 0.9205], ["O", 0.069, 0.1991, 0.7542], ["Hf", 0.9378, 0.5534, 0.724], ["O", 0.3174, 0.9911, 0.7791], ["O", 0.741, 0.321, 0.5268], ["O", 0.5767, 0.0191, 0.7999], ["Hf", 0.7842, 0.3784, 0.8106], ["Hf", 0.6115, 0.9722, 0.5389], ["Hf", 0.8822, 0.7549, 0.9208], ["O", 0.7153, 0.3848, 0.935], ["O", 0.6336, 0.342, 0.8383], ["O", 0.7996, 0.2249, 0.6294], ["O", 0.9597, 0.8616, 0.5745], ["O", 0.267, 0.1726, 0.8263], ["O", 0.751, 0.8483, 0.9475], ["O", 0.2156, 0.5544, 0.8857], ["O", 0.2683, 0.3017, 0.7232], ["O", 0.4018, 0.4649, 0.8457], ["O", 0.1597, 0.8706, 0.8681], ["Hf", 0.2027, 0.9965, 0.8281], ["Hf", 0.6164, 0.7499, 0.9194], ["O", 0.5591, 0.8834, 0.8817], ["O", 0.8766, 0.4901, 0.5858], ["Hf", 0.1052, 0.3124, 0.7086], ["O", 0.9778, 0.3239, 0.9488], ["O", 0.7522, 0.7378, 0.8768], ["O", 0.9824, 0.8508, 0.9608], ["O", 0.6138, 0.543, 0.5051], ["O", 0.4962, 0.4454, 0.7386], ["O", 0.4728, 0.4967, 0.5725], ["O", 0.0473, 0.6587, 0.5818], ["Hf", 0.4352, 0.1097, 0.8023], ["O", 0.2244, 0.8689, 0.9448], ["O", 0.944, 0.2834, 0.6823], ["O", 0.3752, 0.0434, 0.9419], ["O", 0.3188, 0.6281, 0.5191], ["O", 0.7125, 0.6732, 0.7226], ["Hf", 0.2353, 0.3295, 0.6246], ["O", 0.95, 0.5869, 0.6539], ["O", 0.7824, 0.9119, 0.7017], ["O", 0.3493, 0.0937, 0.5883], ["O", 0.015, 0.472, 0.8775], ["O", 0.6786, 0.3938, 0.6066], ["O", 0.8277, 0.5275, 0.7718], ["O", 0.5147, 0.8553, 0.7236], ["O", 0.0406, 0.3268, 0.5884], ["O", 0.0373, 0.6824, 0.7313], ["Hf", 0.5307, 0.4142, 0.6333], ["Hf", 0.6714, 0.8268, 0.7366], ["Si", 0.1236, 0.512, 0.8507], ["O", 0.1685, 0.3623, 0.5151], ["O", 0.4502, 0.2737, 0.7831], ["Si", 0.4025, 0.1914, 0.5585], ["O", 0.5121, 0.7138, 0.5508], ["O", 0.6205, 0.6488, 0.9734], ["O", 0.1146, 0.1578, 0.4869], ["O", 0.1798, 0.0745, 0.8943], ["Hf", 0.3951, 0.5671, 0.8937], ["O", 0.3348, 0.8682, 0.5925], ["Hf", 0.096, 0.8351, 0.7308], ["O", 0.9847, 0.9767, 0.7288], ["O", 0.9617, 0.0859, 0.9133], ["O", 0.8045, 0.142, 0.7255]]}, "structure_after_r2scan": {"lattice_angstrom": [[11.81, 0.0, 0.0], [0.0, 11.81, 0.0], [0.0, 0.0, 32.078]], "sites_fractional": [["In", 0.0172, 0.0252, 0.4545], ["In", 0.2609, 0.2461, 0.4737], ["In", 0.0005, 0.4945, 0.4546], ["In", 0.223, 0.7074, 0.4608], ["In", 0.4874, 0.0107, 0.4526], ["In", 0.7407, 0.2086, 0.4709], ["In", 0.4958, 0.4791, 0.4556], ["In", 0.7856, 0.7734, 0.4719], ["P", 0.1341, 0.3672, 0.4154], ["P", 0.3601, 0.1338, 0.4128], ["P", 0.1315, 0.8715, 0.4154], ["P", 0.3775, 0.6226, 0.4146], ["P", 0.6357, 0.3565, 0.4182], ["P", 0.87, 0.1275, 0.4104], ["P", 0.6308, 0.8708, 0.4191], ["P", 0.8666, 0.6288, 0.4152], ["In", 0.0026, 0.2543, 0.368], ["In", 0.2478, 0.9967, 0.3672], ["In", 0.9989, 0.7507, 0.3689], ["In", 0.248, 0.4971, 0.3682], ["In", 0.5005, 0.2494, 0.3685], ["In", 0.7467, 0.995, 0.3681], ["In", 0.5043, 0.7529, 0.3695], ["In", 0.7465, 0.4967, 0.3693], ["P", 0.125, 0.125, 0.3221], ["P", 0.375, 0.375, 0.3221], ["P", 0.125, 0.625, 0.3221], ["P", 0.375, 0.875, 0.3221], ["P", 0.625, 0.125, 0.3221], ["P", 0.875, 0.375, 0.3221], ["P", 0.625, 0.625, 0.3221], ["P", 0.875, 0.875, 0.3221], ["In", 0.0, 0.0, 0.2761], ["In", 0.25, 0.25, 0.2761], ["In", 0.0, 0.5, 0.2761], ["In", 0.25, 0.75, 0.2761], ["In", 0.5, 0.0, 0.2761], ["In", 0.75, 0.25, 0.2761], ["In", 0.5, 0.5, 0.2761], ["In", 0.75, 0.75, 0.2761], ["P", 0.125, 0.375, 0.2301], ["P", 0.375, 0.125, 0.2301], ["P", 0.125, 0.875, 0.2301], ["P", 0.375, 0.625, 0.2301], ["P", 0.625, 0.375, 0.2301], ["P", 0.875, 0.125, 0.2301], ["P", 0.625, 0.875, 0.2301], ["P", 0.875, 0.625, 0.2301], ["In", 0.0, 0.25, 0.1841], ["In", 0.25, 0.0, 0.1841], ["In", 0.0, 0.75, 0.1841], ["In", 0.25, 0.5, 0.1841], ["In", 0.5, 0.25, 0.1841], ["In", 0.75, 0.0, 0.1841], ["In", 0.5, 0.75, 0.1841], ["In", 0.75, 0.5, 0.1841], ["P", 0.125, 0.125, 0.1381], ["P", 0.375, 0.375, 0.1381], ["P", 0.125, 0.625, 0.1381], ["P", 0.375, 0.875, 0.1381], ["P", 0.625, 0.125, 0.1381], ["P", 0.875, 0.375, 0.1381], ["P", 0.625, 0.625, 0.1381], ["P", 0.875, 0.875, 0.1381], ["In", 0.9949, 0.0041, 0.0919], ["In", 0.2546, 0.248, 0.0909], ["In", 0.9936, 0.5049, 0.0911], ["In", 0.2483, 0.7539, 0.0949], ["In", 0.4975, 0.0032, 0.0915], ["In", 0.7468, 0.2509, 0.0896], ["In", 0.5066, 0.4922, 0.0923], ["In", 0.7517, 0.7496, 0.0911], ["P", 0.124, 0.3747, 0.0458], ["P", 0.379, 0.1267, 0.0417], ["P", 0.1382, 0.8906, 0.0499], ["P", 0.3716, 0.6214, 0.0527], ["P", 0.6246, 0.376, 0.04], ["P", 0.8544, 0.1074, 0.0424], ["P", 0.628, 0.884, 0.0465], ["P", 0.862, 0.618, 0.0425], ["In", 0.9906, 0.2376, 0.0087], ["In", 0.2439, 0.0126, 0.9934], ["In", 0.0115, 0.7512, 0.0155], ["In", 0.2389, 0.5169, 0.0043], ["In", 0.5245, 0.2265, 0.993], ["In", 0.7233, 0.9944, 0.9847], ["In", 0.5015, 0.7417, 0.0112], ["In", 0.7115, 0.5097, 0.9833], ["O", 0.6139, 0.546, 0.7939], ["O", 0.7942, 0.5057, 0.8532], ["O", 0.4512, 0.9039, 0.5065], ["Hf", 0.1021, 0.2527, 0.8134], ["Hf", 0.365, 0.9529, 0.7197], ["O", 0.6135, 0.0872, 0.4914], ["Hf", 0.0542, 0.9463, 0.9173], ["Hf", 0.8733, 0.9956, 0.5436], ["O", 0.2232, 0.8632, 0.7097], ["Hf", 0.0235, 0.7491, 0.5279], ["O", 0.8844, 0.132, 0.503], ["Hf", 0.2911, 0.4621, 0.5377], ["O", 0.9775, 0.116, 0.5714], ["O", 0.7814, 0.4618, 0.6899], ["Hf", 0.4192, 0.2841, 0.7194], ["Si", 0.5498, 0.5838, 0.5512], ["O", 0.9435, 0.8871, 0.4945], ["O", 0.3691, 0.347, 0.6555], ["Hf", 0.354, 0.7921, 0.5394], ["O", 0.541, 0.6216, 0.8886], ["O", 0.9124, 0.0338, 0.653], ["O", 0.0864, 0.6204, 0.8236], ["O", 0.9276, 0.8747, 0.8805], ["Hf", 0.6262, 0.2406, 0.8972], ["O", 0.1007, 0.8652, 0.7918], ["O", 0.7352, 0.8775, 0.5236], ["O", 0.7051, 0.0908, 0.8777], ["O", 0.7731, 0.7143, 0.6267], ["Hf", 0.014, 0.2562, 0.5274], ["Hf", 0.6411, 0.509, 0.7297], ["Hf", 0.0236, 0.7688, 0.8369], ["O", 0.6476, 0.1358, 0.9591], ["O", 0.0291, 0.0756, 0.8216], ["O", 0.4722, 0.8241, 0.9544], ["Hf", 0.4984, 0.418, 0.8059], ["Hf", 0.1841, 0.6941, 0.9277], ["O", 0.368, 0.3959, 0.4871], ["O", 0.7271, 0.0671, 0.5652], ["O", 0.018, 0.2492, 0.867], ["O", 0.1137, 0.4284, 0.6601], ["O", 0.813, 0.0237, 0.8132], ["O", 0.3805, 0.1607, 0.5148], ["Si", 0.3935, 0.9777, 0.6106], ["O", 0.237, 0.2846, 0.9182], ["Hf", 0.7858, 0.4957, 0.5313], ["Hf", 0.0308, 0.4934, 0.6095], ["O", 0.3888, 0.9821, 0.6598], ["O", 0.325, 0.571, 0.9519], ["O", 0.4818, 0.1803, 0.8605], ["O", 0.6683, 0.8095, 0.8], ["O", 0.5869, 0.5343, 0.6618], ["O", 0.9648, 0.8331, 0.6752], ["O", 0.5779, 0.2965, 0.6792], ["O", 0.1503, 0.4076, 0.8234], ["Si", 0.8879, 0.9454, 0.6892], ["O", 0.6992, 0.3495, 0.7524], ["O", 0.1957, 0.4795, 0.5907], ["O", 0.9218, 0.3991, 0.5037], ["O", 0.3301, 0.7347, 0.8918], ["Hf", 0.3782, 0.8956, 0.9076], ["Hf", 0.7546, 0.2754, 0.6939], ["O", 0.315, 0.3053, 0.5727], ["Hf", 0.3453, 0.1668, 0.899], ["Hf", 0.7497, 0.5475, 0.6327], ["Hf", 0.9621, 0.1828, 0.6306], ["O", 0.0235, 0.4283, 0.7431], ["O", 0.5171, 0.2298, 0.5815], ["O", 0.1271, 0.2046, 0.653], ["Hf", 0.9297, 0.747, 0.6235], ["O", 0.8825, 0.7338, 0.8074], ["Hf", 0.8634, 0.4282, 0.9086], ["O", 0.0319, 0.7015, 0.9018], ["O", 0.8579, 0.6475, 0.5154], ["O", 0.8842, 0.2488, 0.8029], ["O", 0.8396, 0.5806, 0.9403], ["O", 0.1051, 0.1193, 0.9769], ["Hf", 0.7464, 0.6502, 0.8208], ["Hf", 0.876, 0.1333, 0.8616], ["O", 0.3512, 0.0043, 0.8588], ["O", 0.0764, 0.6323, 0.4847], ["O", 0.8006, 0.2857, 0.8753], ["O", 0.672, 0.5783, 0.5743], ["O", 0.4751, 0.2617, 0.932], ["O", 0.1273, 0.6451, 0.9839], ["Hf", 0.9063, 0.1022, 0.7684], ["O", 0.4231, 0.1153, 0.7325], ["Hf", 0.686, 0.2339, 0.5801], ["Hf", 0.6605, 0.9542, 0.8391], ["O", 0.52, 0.9708, 0.5905], ["O", 0.1843, 0.8085, 0.5189], ["Hf", 0.0864, 0.2178, 0.9222], ["O", 0.0564, 0.1918, 0.7546], ["Hf", 0.9279, 0.546, 0.7245], ["O", 0.3013, 0.9895, 0.7804], ["O", 0.729, 0.3161, 0.5283], ["O", 0.561, 0.0215, 0.8002], ["Hf", 0.7723, 0.3778, 0.8109], ["Hf", 0.6006, 0.9675, 0.5369], ["Hf", 0.8708, 0.7518, 0.9224], ["O", 0.7, 0.3842, 0.9347], ["O", 0.6215, 0.3406, 0.8386], ["O", 0.7869, 0.2162, 0.6303], ["O", 0.9456, 0.8584, 0.5753], ["O", 0.2476, 0.1733, 0.8264], ["O", 0.7395, 0.8465, 0.948], ["O", 0.2059, 0.5561, 0.8862], ["O", 0.2545, 0.3029, 0.7231], ["O", 0.3901, 0.4645, 0.8459], ["O", 0.146, 0.8718, 0.8688], ["Hf", 0.1865, 0.997, 0.8286], ["Hf", 0.605, 0.7506, 0.9195], ["O", 0.5462, 0.8838, 0.8818], ["O", 0.864, 0.4865, 0.586], ["Hf", 0.091, 0.3063, 0.7097], ["O", 0.9632, 0.3212, 0.9508], ["O", 0.7428, 0.7311, 0.8784], ["O", 0.9691, 0.8505, 0.9627], ["O", 0.6018, 0.5386, 0.5057], ["O", 0.4828, 0.4443, 0.7395], ["O", 0.4601, 0.4924, 0.5728], ["O", 0.0335, 0.6559, 0.5825], ["Hf", 0.4176, 0.1105, 0.8029], ["O", 0.2114, 0.8689, 0.9456], ["O", 0.9297, 0.2819, 0.6825], ["O", 0.3632, 0.0437, 0.9425], ["O", 0.3082, 0.6249, 0.5191], ["O", 0.6871, 0.6734, 0.724], ["Hf", 0.2215, 0.3284, 0.6265], ["O", 0.9364, 0.5838, 0.6545], ["O", 0.7622, 0.9103, 0.7025], ["O", 0.3377, 0.0973, 0.5936], ["O", 0.0059, 0.4717, 0.8812], ["O", 0.6722, 0.3878, 0.6085], ["O", 0.8172, 0.5281, 0.7719], ["O", 0.4928, 0.8517, 0.7281], ["O", 0.0268, 0.3225, 0.5894], ["O", 0.028, 0.6743, 0.7322], ["Hf", 0.5184, 0.4053, 0.632], ["Hf", 0.6511, 0.8266, 0.7383], ["Si", 0.111, 0.5119, 0.8527], ["O", 0.1562, 0.3579, 0.5165], ["O", 0.437, 0.2728, 0.7834], ["Si", 0.3913, 0.1925, 0.5628], ["O", 0.4999, 0.7098, 0.5519], ["O", 0.6094, 0.6482, 0.973], ["O", 0.1062, 0.1519, 0.4887], ["O", 0.1659, 0.0752, 0.8957], ["Hf", 0.3846, 0.5693, 0.8933], ["O", 0.3243, 0.8695, 0.5914], ["Hf", 0.0779, 0.8301, 0.7319], ["O", 0.9641, 0.97, 0.7314], ["O", 0.9477, 0.0833, 0.915], ["O", 0.7906, 0.1415, 0.7267]]}, "definitions": "The barrier for holes is the channel's valence edge less the insulator's, and that for electrons is the insulator's conduction edge less the channel's. By our own rule, the glass's valence edge passes over one filled level for every 20 anions, which in oxides usually puts it 0.2 to 0.7 eV under the highest, and with nitrogen can put it further. Its conduction edge passes over up to as many empty levels that are spread over fewer than ten atoms.", "run_times": ["r²SCAN and HSE06 on the channel's crystal in our DFT code (8 atoms): 28 s on 16 vCPUs (AMD EPYC).", "melt, quench and vibrations of the glass with PET-MAD, 6 runs (99 atoms): 1,576 to 2,757 s each on 4 vCPUs (AMD EPYC).", "r²SCAN relaxation of the glass in our DFT code, 6 runs (99 atoms): 158 to 299 s each on 16 vCPUs (AMD EPYC, Intel Xeon).", "levels of the glass in our DFT code, once with HSE06 and twice with dielectric-dependent PBE0, 6 runs (99 atoms): 419 to 753 s each on 16 vCPUs (AMD EPYC, Intel Xeon).", "melt and quench of the insulator on the channel with PET-MAD, 10 runs (241 atoms): 789 to 1,068 s each on 16 vCPUs (AMD EPYC, Intel Xeon).", "r²SCAN relaxation of the stack in our DFT code, 10 runs (241 atoms): 368 to 852 s each on 16 vCPUs (AMD EPYC, Intel Xeon)."]}